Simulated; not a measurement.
{"film": "amorphous In–Zn oxide (In:Zn = 5:1)", "defect": "an oxygen vacancy", "series": "Oxygen vacancies in amorphous In–Zn oxide (In:Zn = 5:1), from site to site", "method": "Plane-wave PAW DFT in our DFT code, at the one k-point (¼, ¼, ¼) and at the film's own fixed lattice. r²SCAN found the structures, with the middle of a smooth cutoff at 330 eV in the searches and then at 540 eV. HSE06, DD-PBE0 and HISS are single points at those structures, at 510 eV. DD-PBE0 has 1/ε∞ = 0.244 of exact exchange, by the film's calculated ε∞, and HISS is a double range-separated hybrid. An even number of electrons was relaxed without spin, and then tested for a lower magnetic state in r²SCAN, but in the hybrids only at saddles with a narrow gap. \"HSE06, relaxed\" is no single point, but has each structure converged again in HSE06. At each charge DFT relaxed starting structures about the site, and for a full shell that stayed there a learned potential proposed more. The lowest form at the site was taken, which needn't be the lowest in the cell. Where hops were searched, it then settled, step by step, into any lower minimum that it reaches with its electrons kept, either over less than 0.2 eV or, if that minimum is no hop away, by a way no higher than its lowest hop. Values are for the settled form unless they say otherwise. A vacancy lies at that O site of the perfect film which is left over when all O are matched to those by the least movement, so it can move while trapped electrons stay on some of the same metals. An ionised one often settles at another site, and its main level then includes that move. Annealing, which wasn't done, would let an ionised one find lower sites and the glass close up further about it, and so raise its levels. A formation energy has the Fermi level at the conduction edge, counts O from ½O₂ and H from ½H₂ at rest, and has Kumagai and Oba's correction for a charge's images. A level (q/q′) is the Fermi level at which those charges tie. Levels are counted from the same method's conduction edge in the perfect cell, with its atoms at rest, so a negative one is in the gap and a positive one in the band. That edge is at Γ, from a 2×2×2 mesh. Electrons that spread over more than a quarter of the atoms are the band's, and give no value. Atoms' shares and charges, lengths and harmonic wavenumbers are r²SCAN's. A free energy adds the ideal gas and three modes for each atom that comes or goes, and no other change in the film's vibrations or edges. To see whether the glass itself had relaxed, each full shell's form was undone, with any missing O put back in the best of up to 25 holes. A form one hop away wasn't, and may include such a gain. It's the end of one of the lowest few hops, and others may end lower. In, Ga and Zn count as bonded to O within 2.65, 2.35 and 2.5 Å, and to H within 2.45, 2.2 and 2.25. A bond to O is broken or made if it passes that by 0.15 Å on both sides. Coordinates are in Å from the O, the vacant site, the H or the middle of two H.", "film's_making": "The film is modelled by 7 cubic, periodic and stoichiometric cells of 174 atoms, with no surface and no hydrogen of their own. A learned potential cooled each from a melt, at 30 K/ps from 1,900 to 700 K, at no pressure. Most compositions were cooled more slowly, but those like this one then tend to crystallise. 1 more of this film's cells was dropped for beginning to crystallise. r²SCAN relaxed the cells to zero pressure, though a cube keeps a shear stress of about 1 GPa, and aged them: it put a vacancy (neutral, and +2) or a proton at each O, or a hydride beside each metal atom, relaxed, undid that and relaxed again, and kept any form that was over 0.04 eV lower with no O–O or metal–metal bond. A wider search can still find lower ones. A sputtered or ALD film isn't made so, and its structure may differ.", "known_errors": "At 34 sites r²SCAN's search was repeated with twice the effort and another seed. Of their 60 forms, 49 kept their energy within 0.05 eV. Seven came out lower, by up to 0.4 eV (about 30% of r²SCAN's gap), and four higher, by up to 0.75. Forms in five compositions were relaxed again in cells eight times as large, in r²SCAN at the lower cutoff and with no new search. Some bare vacancies then gave their electrons to the band, and fell by 0.4 to 1.5 eV (30% of r²SCAN's gap or more), so the small cell can hold forms that a film wouldn't. They were all three neutral ones whose filled level lay within 0.3 eV of the conduction edge, three of 13 from there to 0.7, and seven of nine at +1 within 0.6, but none of 13 deeper forms. With electrons kept at the defect, 39 levels moved by 0.05 eV (root mean square; 4% of that gap), and 81 formation energies by 0.06, but 20 others, in which more than five atoms move over 0.5 Å, by 0.18 (15%). At the same structures, 16 r²SCAN levels differed in VASP by 0.04 eV, and 40 formation energies by 0.07 (root mean squares; 3 and 5% of the gap). From each method's conduction edge, 29 levels lay on average 0.57 eV higher in r²SCAN than in the RPA with G₀W₀'s edge, and 0.40 higher in HSE06 (19 and 14% of G₀W₀'s gap). DD-PBE0's and HISS's differed from the RPA's by 2 and 5% of it (root mean squares), though their gaps are 17% wider. Where the ionised vacancy barely stays at its site, how far it settles depends on the search. ", "lab_check": "We found no measured thermodynamic level or formation energy of this defect in an amorphous film, so those and their trends with composition are unchecked. In crystalline ZnO, each method makes the vacancy deep, with no stable +1 charge, as is observed. Its filled level's depth there was 32% (1.0 eV) less than its absorption peak's energy in HSE06, which misses our bar of 0.8 eV, and 9 to 11% less in DD-PBE0 and HISS. With no bar set, 53 neutral vacancies' filled levels in amorphous InGaZnO₄ were compared with the mean optical depths of states in two sorts of transistor, which were put down to vacancies only by comparison with DFT. On average HSE06's were 17 and 31% too shallow, DD-PBE0's 36 and 13% too deep, and HISS's within 15%. HSE06's gap of amorphous InGaZnO₄ is 21% under measured ones, and DD-PBE0's and HISS's are 8 to 9% over.", "cell": {"atoms": "In60 Zn12 O102", "side_Å": 13.24, "film's_density_g/cm³": 6.63}, "site": "cell 6, site 158 (InZn2), an O that was chosen at random, apart from its cell's others", "that_O_in_the_perfect_film": {"its_metals_(and_how_many_O_each_has)": "Zn at 1.87 Å (4 O), Zn at 1.91 Å (4 O), In at 2.03 Å (6 O)", "Bader_charge_e": -1.27, "electron's_potential_energy_over_the_mean_at_O_eV": 0.28, "atoms_within_3.5_Å_xyz": "O 0.00 0.00 0.00; Zn -1.59 0.00 -0.98; Zn 0.84 -1.62 0.56; In -0.25 1.30 1.54; O 1.22 1.82 -1.92; O 1.79 -2.01 -1.17; O -0.63 -2.73 1.07; In 2.09 -0.24 -2.14; O 0.06 3.06 0.40; O -0.61 -0.49 3.02; O -2.12 1.76 -1.51; O 1.93 1.67 1.85; O -2.03 -1.57 -1.96; O 3.23 0.59 -0.47; O 2.55 -1.63 1.54; O -2.43 1.79 1.72"}, "cell's_gap_eV": {"r²SCAN": 1.03, "HSE06": 2.03, "DD-PBE0": 2.66, "HISS": 2.93, "HSE06, relaxed": 2.12}, "calculated_static_permittivity_in_the_correction": 15.4, "charges": [{"charge": "+2", "starting_structures": "29, of which 4 went to another place or bonding", "film's_change": {"furthest_move": "Zn by 1.32 Å", "move_over_0.5_Å": "2 Zn and 4 O", "bonds_broken": "4 In–O and 1 Zn–O", "bonds_made": "2 In–O and 3 Zn–O"}, "atoms_within_3.5_Å_xyz": "In -0.19 1.50 1.57; Zn -0.92 0.24 -2.08; Zn 1.03 -2.16 0.68; O 0.33 2.72 -0.02; O 0.74 1.09 -2.47; O 1.74 -2.02 -1.14; O -1.81 -1.42 -1.92; O -0.70 -2.66 1.21; O -0.47 0.01 3.01; O -2.14 1.68 -1.59; O 1.97 1.63 1.89; In 2.26 -0.41 -2.26; O 3.18 0.61 -0.53; O -2.31 1.89 1.74", "formation_energy_eV": {"r²SCAN": 2.32, "HSE06": 2.41, "DD-PBE0": 2.98, "HISS": 3.47, "HSE06, relaxed": 2.49}, "of_which_the_images'_correction_in_r²SCAN_eV": 0.31, "a_lower_form_one_hop_away": {"hop": "the vacancy moves", "barrier_in_r²SCAN_eV": 0.52, "formation_energy_eV": {"r²SCAN": 1.36, "HSE06": 1.34, "DD-PBE0": 1.91, "HISS": 2.19}}}, {"charge": "+1", "starting_structures": "5, of which 4 gave electrons to the conduction band", "trapped_electrons": {"of_the_highest_filled_level": "Zn with 3 O has 20% (and gains 0.27 e), In with 5 O has 18% (and gains 0.36 e)", "closest_of_those_metals": "Zn–In at 2.88 Å, against 3.14 in the perfect film"}, "film's_change": {"furthest_move": "Zn by 0.39 Å"}, "trapped_electrons'_Kohn–Sham_level_eV": {"r²SCAN": -0.57, "HSE06": -1.11, "DD-PBE0": -1.72, "HISS": -1.72, "HSE06, relaxed": -1.09}, "formation_energy_eV": {"r²SCAN": 3.3, "HSE06": 3.35, "DD-PBE0": 3.64, "HISS": 4.17, "HSE06, relaxed": 3.4}, "of_which_the_images'_correction_in_r²SCAN_eV": 0.1}, {"charge": "0", "starting_structures": "27, of which 2 gave electrons to the conduction band", "trapped_electrons": {"of_the_highest_filled_level": "Zn with 3 O has 15% (and gains 0.40 e), In with 5 O has 13% (and gains 0.53 e), Zn with 3 O has 11% (and gains 0.28 e)", "closest_of_those_metals": "Zn–In at 2.68 Å, against 3.14 in the perfect film"}, "film's_change": {"furthest_move": "Zn by 0.33 Å"}, "atoms_within_3.5_Å_xyz": "Zn -1.42 0.00 -0.70; Zn 0.66 -1.34 0.54; In -0.25 1.19 1.39; O 1.64 -1.91 -1.13; O 1.22 1.78 -1.90; O -0.64 -2.67 1.05; O -2.05 1.67 -1.47; O -1.91 -1.46 -1.85; O 0.05 3.06 0.40; O 1.93 1.68 1.79; In 2.19 -0.25 -2.21; O -0.61 -0.57 3.03; O 2.39 -1.53 1.53; O 3.26 0.58 -0.49; O -2.45 1.79 1.72", "trapped_electrons'_Kohn–Sham_level_eV": {"r²SCAN": -0.66, "HSE06": -1.25, "DD-PBE0": -1.86, "HISS": -1.81, "HSE06, relaxed": -1.3}, "formation_energy_eV": {"r²SCAN": 2.97, "HSE06": 2.8, "DD-PBE0": 2.8, "HISS": 3.24, "HSE06, relaxed": 2.8}}], "level_(+2/0)_from_the_conduction_edge_eV": {"r²SCAN": 0.33, "HSE06": 0.19, "DD-PBE0": -0.09, "HISS": -0.12, "HSE06, relaxed": 0.16}, "that_level_with_the_lower_forms_one_hop_away_eV": {"r²SCAN": 0.81, "HSE06": 0.73, "DD-PBE0": 0.44, "HISS": 0.52}, "stable_charge_at_the_conduction_edge,_before_any_hop": {"r²SCAN": "+2", "HSE06": "+2", "DD-PBE0": "0", "HISS": "0", "HSE06, relaxed": "+2"}, "those_methods_agree_on_it": false, "levels_with_every_charge_at_the_chosen_site_eV": {"(+2/+1)": {"r²SCAN": 0.98, "HSE06": 0.94, "DD-PBE0": 0.66, "HISS": 0.7, "HSE06, relaxed": 0.91}, "(+1/0)": {"r²SCAN": -0.33, "HSE06": -0.55, "DD-PBE0": -0.84, "HISS": -0.93, "HSE06, relaxed": -0.6}}, "correlation_energy_U_there,_the_second_electron's_level_less_the_first's_eV": {"r²SCAN": -1.31, "HSE06": -1.49, "DD-PBE0": -1.5, "HISS": -1.63, "HSE06, relaxed": -1.51}, "notes": ["At charge +1, in r²SCAN, the highest filled level lies over the conduction edge or within 0.6 eV of it, so in a larger cell the band may take its electrons.", "In DD-PBE0 and HISS, the other charge is the stable one after that hop."], "note_on_the_runs": "A run of rough relaxations has up to four, with the time of all and the steps of the longest.", "run_times": ["rough r²SCAN relaxations of a search, in our DFT code, 25 runs (173 to 174 atoms): 36 to 781 s each on 8 vCPUs (AMD EPYC, Intel Xeon).", "relaxations with a learned potential, and not DFT, 2 runs (173 atoms): 5 to 6 s each on one shared H100.", "r²SCAN relaxation and single point, in our DFT code, 5 runs (173 to 174 atoms): 183 to 773 s each on 8 vCPUs (AMD EPYC, Intel Xeon).", "single points in HSE06, DD-PBE0, HISS, with the search for lower states, in our DFT code, 3 runs (173 atoms): 737 to 5,735 s each on 16 vCPUs (AMD EPYC).", "HSE06 relaxation and single point, in our DFT code, 3 runs (173 atoms): 542 to 2,899 s each on 16 vCPUs (AMD EPYC, Intel Xeon).", "rough r²SCAN relaxations of a search, in our DFT code, 5 runs (173 atoms): 109 to 444 s each on 4 vCPUs (AMD EPYC).", "the molecule O₂ in each method, in our DFT code (2 atoms): 76 s on one H200.", "r²SCAN force constants by finite differences, in our DFT code (174 atoms): 295 s on 8 vCPUs (Intel Xeon).", "single points in HSE06, DD-PBE0, HISS, with the search for lower states, in our DFT code (174 atoms): 47 s on one H100.", "HSE06 relaxation and single point, in our DFT code (174 atoms): 23 s on one H100.", "single points in r²SCAN, HSE06, DD-PBE0, HISS, with the search for lower states, in our DFT code (174 atoms): 137 s on one H100.", "single points in HSE06, with the search for lower states, in our DFT code (174 atoms): 40 s on one H100."]}